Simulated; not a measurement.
{"formula": "Pt2Sc2O7", "space_group": "Fd-3m", "property": "vacancy", "of": {"defect": "Pt vacancy", "ends_as": "Sc on Pt's site, 4.9 Å from a vacancy of Sc", "charge": 0}, "method": {"name": "r²SCAN supercell, relaxed in a fixed cell", "program": "dft", "known_error": "In 25 pure metals the vacancy's energy was 0.3 eV from the measured one on average and up to 1.1 eV off, and five vacancies other than O's in compounds with a gap were 0.2 to 1.1 eV too low; no alloy or metallic compound was checked, and of magnetic compounds only two oxides, whose O vacancies were 0.3 and 0.9 eV too high."}, "notes": ["It is in a supercell of 132 atoms that repeats every 12.1 Å.", "In the compound the chemical potential of Pt is at most its element's, and wherever it is lower, the vacancy costs less by as much.", "Only the neutral defect was calculated, though in a crystal with a gap a charged one may cost less.", "The values leave out spin–orbit coupling.", "The remaining notes are on the crystal's structure and ground state.", "In our tests on compounds of Rh, Ir, Pd, Pt or Au with oxygen or a halogen, the gap in r²SCAN was typically 30 to 50% narrower than HSE06's, which may itself be too wide."], "caution": "Some of these results are doubtful; see the notes after them.", "structure": {"origin_choice": 2, "cell": {"a": 9.86}, "sites": [["Pt", "16c", 0, 0, 0], ["Sc", "16d", 0.5, 0.5, 0.5], ["O", "8b", 0.375, 0.375, 0.375], ["O", "48f", 0.3486, 0.125, 0.125]], "relaxed_in": "r²SCAN", "starting_structure": "a calculated one from the Materials Project"}, "values": {"formation_energy_with_its_atom_put_in_its_element_eV": 5.92, "the_same_with_no_atom_moved_eV": 8.0, "element_as": "fcc Pt (space group Fm-3m)", "change_of_net_moment_muB": null}, "ground_state": {"method": "r²SCAN", "program": "dft", "energy_above_hull_meV_per_atom": 0, "magnetic_order": "none"}, "notes_on_the_results": {"notes": ["Relaxing moves the nearest atoms: 6 O by 0.06 Å outwards on average. One Sc atom moves into the empty site and leaves its own, so the defect is an antisite, 4.9 Å from a vacancy of Sc. The distances that shorten by 0.4 Å or more, to under 3.6 Å, are 1 O–Sc from 4.33 to 2.04 Å, 2 O–Sc from 4.02 to 2.05 Å, 2 O–Sc from 6.36 to 2.05 Å, 1 O–Sc from 6.15 to 2.06 Å, 2 Sc–Sc from 7.80 to 3.39 Å, 2 Sc–Sc from 6.04 to 3.41 Å and 4 more, which may include new bonds.", "It has a moment of 2.35 μB. This cell's electrons don't divide between the spins in whole numbers, as a lone defect's would, so its moment is unsure. The crystal's gap in r²SCAN is 2.18 eV, and the vacancy leaves 4.0 holes in the valence band or near it. Electrons or holes crowd the band of so small a cell, and an estimate of that, 0.06 eV, has been taken off the energy.", "Many real oxides, nitrides and halides trap a hole on one or two anions beside a cation's vacancy, and a functional without exact exchange tends to spread it. So such a vacancy's empty levels may lie much deeper in the gap, and nothing here shows that it is a shallow acceptor.", "A learned potential (PET-OMat) gave DFT its first guess, and found no other low minimum by pushing the atoms around this vacancy. Five further starting structures for DFT had a new bond or two between the vacancy's anions, or one anion moved into the empty site. Those gave no clearly lower form. The potential also relaxed nearby atoms of other elements into the empty site. Only its lowest result was a further starting structure for DFT, with one Sc moved in from 4.9 Å away, though the nearest Sc lies at 3.5 Å. That led to the lowest form. No run began with a new bond between the anions around the site that the Sc left, which might lower the form with the moved Sc. A form with the site still empty could persist behind a barrier, which wasn't calculated. Such a search can miss a still lower form. Also relaxed: the same site from its first guess, 1.21 eV higher (its largest move is O's 0.15 Å); the same site from a starting structure with bonded anions, 1.30 eV higher (its largest move is O's 0.95 Å and its shortest new contact is O–O at 1.33 Å); the same site from a starting structure with an anion in the empty site, 1.63 eV higher (its largest move is O's 1.77 Å and its shortest new contact is O–O at 1.43 Å); the same site from a starting structure with bonded anions, 1.81 eV higher; the same site from a starting structure with bonded anions, 3.01 eV higher; the same site from a starting structure with bonded anions, 3.11 eV higher. Part of that comparison is only on the relaxation's coarser k-points."]}, "run_times": {"this_property": ["The learned potential PET-OMat, relaxations of a supercell with a vacancy (131 atoms, 1 defect position): 69 s on 16 vCPUs (Intel Xeon).", "r²SCAN relaxation in a fixed cell, 9 runs (131 atoms, 5 k-points): from 28 s (9 steps) to 5.4 min (spin-polarised, 9 steps) on 16 vCPUs, summing to 21 min.", "r²SCAN single point, 20 runs (131 atoms, spin-polarised): from 23 s to 3.1 min (both of those: 5 k-points) on 16 vCPUs, summing to 27 min.", "r²SCAN single point, 2 runs (22 atoms): 21 s (30 k-points) and 45 s (108 k-points) on 4 vCPUs (Intel Xeon).", "r²SCAN relaxation in a fixed cell, 4 runs (5 k-points): from 81 s (132 atoms, 5 steps) to 5.7 min (131 atoms, spin-polarised, 2 steps) on 16 vCPUs (Intel Xeon), summing to 14 min.", "r²SCAN single point, 7 runs (131 atoms, 5 k-points, spin-polarised): 8.4 to 14 min each on 4 vCPUs (Intel Xeon), summing to 78 min.", "r²SCAN single point (131 atoms, 18 k-points, spin-polarised): 11 min on 16 vCPUs (Intel Xeon).", "Together these used 25 vCPU-hours.", "Its runs, timed or not, include those on the perfect crystal, but not any shared ones behind its element's energy.", "Besides those, the learned potential PET-OMat, relaxations with an atom of another element moved into the empty site: 21 min on 16 vCPUs (AMD EPYC), for 64 vacancies at once."]}}